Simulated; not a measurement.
{"formula": "Cs2SrCd2Te4", "space_group": "C2/m", "property": "electric field gradients and quadrupole couplings", "method": {"name": "r²SCAN+rVV10", "program": "dft", "known_error": "In our tests on 74 crystals, 83 quadrupole couplings of various elements lay typically 10% from the measured ones, and within 25% four times in five, though small ones can be far off."}, "notes": ["The gradients are for atoms at rest. Vzz is the tensor's principal value of largest size. A coupling is the size of eQVzz/h, for the isotope's tabulated quadrupole moment Q (Stone, IAEA, INDC(NDS)-0833, 2021). A site's number counts its element's sites in the structure's order.", "Spin–orbit coupling is left out, which can move the gradients at and beside Te. In our tests it moved some heavy elements' by next to nothing, and Bi's in Bi₂Se₃ by over half.", "The remaining notes are on the crystal's structure and ground state.", "The gap in r²SCAN+rVV10 is typically 20 to 30% too narrow, by our tests.", "With spin–orbit coupling a gap in r²SCAN+rVV10 is usually too narrow, so it needn't be nearer the real one than the gap without."], "structure": {"cell": {"a": 17.661, "b": 4.684, "c": 8.993, "beta": 108.89}, "sites": [["Cs", "4i", 0.1274, 0, 0.5516], ["Sr", "2a", 0, 0, 0], ["Cd", "4i", 0.3302, 0, 0.0252], ["Te", "4i", 0.205, 0, 0.1768], ["Te", "4i", 0.4822, 0, 0.2443]], "relaxed_in": "r²SCAN+rVV10", "starting_structure": "a calculated one from the Alexandria database"}, "values": {"sites": {"Cs": {"Vzz_1e21_V_per_m2": -2.14, "asymmetry": 0.23, "Vzz_axis": "at 61° to its shortest bond (to Te)", "isotope": "133Cs", "quadrupole_coupling_size_MHz": 0.178, "highest_NQR_line_MHz": 0.038}, "Sr": {"Vzz_1e21_V_per_m2": 5.57, "asymmetry": 0.04, "isotope": "87Sr", "quadrupole_coupling_size_MHz": 41.1, "highest_NQR_line_MHz": 6.84}, "Cd": {"Vzz_1e21_V_per_m2": -5.77, "asymmetry": 0.35}, "Te1": {"Vzz_1e21_V_per_m2": -13.5, "asymmetry": 0.51}, "Te2": {"Vzz_1e21_V_per_m2": 32.0, "asymmetry": 0.01}}}, "ground_state": {"method": "r²SCAN+rVV10", "program": "dft", "energy_above_hull_meV_per_atom": 0, "magnetic_order": "none"}, "run_times": {"this_property": ["r²SCAN+rVV10 single point with electric field gradients (9 atoms, 135 k-points): 18 s on 16 vCPUs (Intel Xeon)."]}}